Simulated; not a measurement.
{"formula": "ZnMnSi4O10", "space_group": "P4/ncc", "property": "relaxed structure and formation energy", "method": {"name": "r²SCAN+U (U = 1.7 eV on Mn)", "program": "dft", "known_error": "On oxides and halides with a U in our tests, it missed measured formation enthalpies by 0.03 eV per atom and volumes by 1% on average. Its competing phases and elements may have used any of our builds. Put on one zero, their energies agreed within 0.13 meV per atom in nine of ten, but about one magnetic run in fifty ended in another state."}, "notes": ["A learned potential took the relaxation's first steps, and DFT finished it. No distortion of lower symmetry was looked for, except any that an order of spins or orbitals brings, so the crystal may be unstable against one.", "The hull is built from a list of measured and predicted phases of these elements, in the same method. Most of those were relaxed by a learned potential and then loosely by DFT, which in a few left the potential's cell as it was.", "The energies of the metals with a U, and of O₂, F₂ and Cl₂, each have a shift that is fitted to measured formation enthalpies.", "A label such as O1 counts that element's sites, in the structure's order.", "The formation energy is relative to hcp Zn, Mn's fitted energy, diamond Si and O₂'s fitted energy.", "In our tests on oxides of divalent Mn or Ni, the gap in r²SCAN with a U was mostly too narrow, by up to 1.8 eV.", "r²SCAN+U can choose the wrong magnetic order, or give one to a crystal that really has none."], "caution": "Some of these results are doubtful; see the notes after them.", "structure": {"origin_choice": 2, "cell": {"a": 7.29, "c": 14.748}, "sites": [["Zn", "4b", 0.75, 0.25, 0], ["Mn", "4c", 0.25, 0.25, 0.056], ["Si", "16g", 0.0143, 0.5978, 0.1451], ["O", "8f", 0.5673, 0.4327, 0.25], ["O", "16g", 0.007, 0.1843, 0.8734], ["O", "16g", 0.0273, 0.6659, 0.4256]], "relaxed_in": "r²SCAN+U (U = 1.7 eV on Mn)", "before_relaxation": {"source": "a calculated one from the Materials Project", "space_group": "P4/ncc", "origin_choice": 2, "cell": {"a": 7.371, "c": 14.964}, "sites": [["Zn", "4b", 0.75, 0.25, 0], ["Mn", "4c", 0.25, 0.25, 0.0573], ["Si", "16g", 0.0136, 0.5984, 0.1458], ["O", "8f", 0.5666, 0.4334, 0.25], ["O", "16g", 0.0079, 0.1845, 0.8727], ["O", "16g", 0.0274, 0.6644, 0.4248]]}}, "values": {"formation_energy_eV_per_atom": -2.756, "energy_above_hull_meV_per_atom": 67, "band_gap_eV": 3.16, "gap_is_direct": false, "least_direct_gap_eV": 3.25, "density_g_per_cm3": 3.33, "volume_Å3_per_atom": 12.24, "magnetic_order": "antiferromagnetic", "kind_of_order_is_decided_in_this_method": false, "net_moment_μB_per_formula_unit": 0.0, "dimensions_of_bonding": 3, "is_polar": false, "nearest_neighbours_Å": {"Si–O": 1.6, "Zn–O": 2.05, "Mn–O": 2.13}, "neighbours": {"Zn": "8 O (4 at 2.05 and 4 at 2.69 Å)", "Mn": "4 O at 2.13 Å [MnO₄ square]", "Si": "4 O (1 at 1.60, 2 at 1.61 and 1 at 1.62 Å) [SiO₄ tetrahedron, angles 106 to 115°]", "O1": "2 Si at 1.61 Å (172° apart)", "O2": "2 Si at 1.61 and 1.62 Å (153° apart) and 1 Zn at 2.69 Å", "O3": "1 Si at 1.60 Å, 1 Zn at 2.05 Å and 1 Mn at 2.13 Å"}, "shortest_distances_of_other_pairs_Å": {"Zn–Si": 2.96, "Si–Si": 3.14, "Mn–Si": 3.33, "Zn–Mn": 3.74}, "lowest_mixture_of_other_formulas": [{"formula": "SiO2", "space_group": "P3_221", "share_of_atoms": 0.469, "formation_energy_eV_per_atom": -3.12, "structure_is_from": "the Materials Project"}, {"formula": "MnSiO3", "space_group": "P-1", "share_of_atoms": 0.312, "formation_energy_eV_per_atom": -2.711, "structure_is_from": "the Materials Project"}, {"formula": "Zn2SiO4", "space_group": "R-3", "share_of_atoms": 0.219, "formation_energy_eV_per_atom": -2.347, "structure_is_from": "the Materials Project"}], "energy_above_that_mixture_meV_per_atom": 67}, "notes_on_the_results": {"notes": ["The lowest orders that were compared lie within 1 meV per magnetic atom of each other, so in this method the crystal would order only below about 10 K, if at all, unless other pairs of spins couple more strongly.", "Through its 8 O, Zn shares edges with 4 Si, and corners with 4 Mn and 4 Si. Through its 4 O, Mn shares corners with 4 Zn and 4 Si. Through its 4 O, Si shares an edge with 1 Zn, and corners with 1 Zn, 1 Mn and 3 Si (Si–O–Si 153 to 172°).", "No other structure of this formula was found to lie lower.", "The magnetic order is undecided, since the lowest states are too close to rank with confidence.", "Occupations of the d shells' natural orbitals, out of 1 for each spin, with U = 1.7 eV on Mn: Mn, majority 1.00 × 3, 0.99, 0.97 and minority 0.11, 0.03 × 2, 0.02 × 2.", "The band gap is indirect, from M to Γ. The least direct gap lies at Γ."]}, "run_times": {"relaxation_and_ground_state": ["The learned potential PET-OMat, first guess at the structure, which DFT may not use (64 atoms): 10 s on 4 vCPUs (AMD EPYC).", "r²SCAN+U single point, 17 runs (spin-polarised): from 13 s (64 atoms, 18 k-points, light settings) to 85 s (64 atoms, 75 k-points) on 16 vCPUs (Intel Xeon), summing to 9.5 min.", "r²SCAN+U single point, 3 runs (64 atoms, 8 k-points, spin-polarised, light settings): 51 to 63 s each on 4 vCPUs (Intel Xeon), summing to 2.9 min.", "r²SCAN+U relaxation (64 atoms, 16 k-points, spin-polarised, 6 steps): 46 s on 16 vCPUs (Intel Xeon).", "r²SCAN+U single point with band energies, 2 runs (64 atoms, 75 k-points, spin-polarised): 61 s (bands at 6 k-points) and 1.8 min (bands at 16 k-points) on 16 vCPUs (Intel Xeon).", "Together these used 3.7 vCPU-hours."]}}